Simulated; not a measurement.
{"formula": "MgCO3", "space_group": "R-3c", "property": "the electronic and static permittivities, Born charges and optical vibrations at Γ", "method": {"name": "the dielectric response, starting from the crystal as relaxed in r²SCANh", "program": "our DFT code", "run_in": "r²SCANh", "as_run": ["Our DFT code calculated the response to a field and the vibrations at Γ by perturbation theory in r²SCANh, for the relaxed crystal."], "by_quantity": ["birefringence: r²SCANh, of the electrons alone, at long wavelengths; in size", "refractive index: r²SCANh, of the electrons alone, at long wavelengths"], "in_general": "Perturbation theory gives the electronic permittivity and, except in most magnets, the Born charges. Where it can't take the ground state's functional, another stands in. Harmonic vibrations give the ions' part. Against measurements, r²SCAN's electronic permittivity was typically 5% off (HSE06's 2%), at worst 31% high or 66% low, and the top frequency 3%. Across 120 crystals, r²SCAN's static permittivity was typically 4% off below 20, and 21% above. Our DFT code gives the electrons' response and force constants. A repeat uses VASP. Our own scripts take slopes where runs give only forces or Berry phases, impose symmetry and sum rules, find the modes, and apply Gonze and Lee's formulas."}, "notes": ["Our DFT code calculated the response to a field and the vibrations at Γ by perturbation theory in r²SCANh, for the relaxed crystal."], "structure": {"cell": {"a": 4.623, "c": 14.923}, "sites": [["Mg", "6b", 0, 0, 0], ["C", "6a", 0, 0, 0.25], ["O", "18e", 0.2768, 0, 0.25]], "relaxed_in": "r²SCANh", "starting_structure": "a measured one from the Crystallography Open Database"}, "values": {"electronic_permittivity": 2.61, "static_permittivity": 6.4, "refractive_index": 1.617, "birefringence": 0.17, "lowest_optical_vibration_at_Γ_in_cm⁻¹": 220, "highest_vibration_at_Γ_without_the_longitudinal_shift_in_cm⁻¹": 1484, "highest_vibration_at_Γ_with_the_longitudinal_shift_in_cm⁻¹": 1636}, "notes_on_the_results": {"notes": ["Electronic permittivity ε∞, with the ions held: 2.79 in the plane of a and b and 2.25 along c, with a mean of 2.61. Well below the gap and above the vibrations, the mean gives a refractive index of 1.617, and the birefringence is 0.170, with the lower index for a field along c.", "Born charges in e, as means over directions: Mg +2.22, C +2.26 (principal values +0.57, +3.10 and +3.10), O −1.49 (principal values −2.40, −1.24 and −0.84).", "Static permittivity, with the ions free and the cell held: 6.94 in the plane of a and b and 5.40 along c, with a mean of 6.42. Of the 3.81 that the ions add to the mean, 1.53 comes from the vibration at 370 cm⁻¹ (kinetic energy 58% Mg and 38% O), 0.65 from that at 239 cm⁻¹ (65% O and 34% Mg) and 0.53 from that at 233 cm⁻¹ (83% O and 17% Mg). The polar vibrations' mean frequency, weighted by what each adds and taken over inverse squares, is 318 cm⁻¹.", "Optical vibrations at Γ, without the longitudinal shift, run from 220 to 1484 cm⁻¹, and number 27. The lowest one's kinetic energy is 82% O and 18% C, and the highest one's 75% C and 25% O. With the field that a long polar wave brings, the highest frequency in any direction is 1636 cm⁻¹."]}, "run_times": {"this_calculation": ["Our DFT code, r²SCANh DFPT Γ-point phonons with their ground state (10 atoms, 100 k-points): 14 min on 16 vCPUs (Intel Xeon).", "Our DFT code, r²SCANh single point (10 atoms, 25 k-points): 4 s on 16 vCPUs (Intel Xeon).", "Our DFT code, r²SCANh DFPT permittivity and Born charges with their ground state (10 atoms, 25 k-points): 21 s on 16 vCPUs (Intel Xeon).", "Together these used 3.8 vCPU-hours."]}}